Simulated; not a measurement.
{"material": "amorphous Si₀.₈Ta₀.₂O₁.₂₈N₀.₅₅ on GaN", "family": "amorphous insulators on GaN and silicon carbide", "design": {"channel": "GaN", "host": "Si", "guest": "Ta", "share": 0.2, "nitrogen": 0.3}, "what": "one periodic stack of amorphous Si₀.₈Ta₀.₂O₁.₂₈N₀.₅₅ and GaN(0001), with two interfaces", "formula": "Ga120Ta9H18N147O63Si36", "method": "Quenched from the melt with the learned potential PET-MAD, and partly relaxed in r²SCAN with the channel's inner planes held. The barriers use this stack's line-up, HSE06 edges for the channel, and dielectric-dependent PBE0 edges for the vibrating glass. The channel is two mirrored halves, whose backs are capped with hydrogen and face each other across a gap.", "check_against_measurements": {"summary": "Barriers for holes were compared with 18 photoemission values from three groups, mostly of simple oxides on GaN. A change of insulator within one group's values was 0.63 eV off, against 1.03 eV for predicting no change, but among the metal oxides alone it was hardly better than predicting no change. Barriers for electrons failed the same check (1.6 eV off, no better than no change), and oxynitrides, the interface's own dipole and the other properties are unchecked.", "properties": {"barrier for holes": {"bar": "missed, with an error in a change of 0.63 eV, where 0.5 was allowed and predicting no change gives 1.03", "least_change_taken_as_resolved": "0.65 eV"}}, "failed": {"barrier for electrons": "an error in a change of 1.63 eV, against a bar of 0.50 and 1.60 for predicting no change"}}, "known_limit": "Against 12 measured cases on GaN and SiC, ten of this method's conduction edges were within about 0.8 eV, as often high as low. MgO's was about 3 eV too low, and that of an oxide of Al and Ti 1.5 eV too high. So a change in the barrier for electrons between insulators was no better than predicting none.", "caveats": ["By our own rule, a cell is partly crystallised if its cations' strongest Bragg peak is over half a perfect crystal's. Glassy ones have 0.15 to 0.4 of it, and some lie between.", "The hybrid's gaps of these glasses can miss those of real films by about 2 eV either way. Silica's is 9.9 eV against a measured 8.9 (Afanas'ev and Stesmans, 2000), and MgO's barriers on GaN are 2.3 eV for holes and 0.1 for electrons, against a measured 1.2 and 2.8 (Supardan and colleagues, 2019)."], "against_photoemission": "This very pair wasn't compared. In the check's SiO₂ on GaN, the barrier for holes is within 0.1 eV of the median of 2 series of measurements (whose values span 1.2 eV). Nitrogen moves the valence edge, and this design may miss by another amount.", "quench_ps": 13.8, "partly_crystallised": false, "strongest_bragg_peak_of_the_cations": 0.138, "barriers_ev": {"electrons": 1.521, "holes": 1.272}, "r2scan_gap_at_one_k_point_ev": 1.873, "largest_force_left_ev_angstrom": 0.031, "structure_from_learned_potential": {"lattice_angstrom": [[9.567, 5.524, 0.0], [-9.567, 5.524, 0.0], [0.0, 0.0, 47.672]], "sites_fractional": [["Ga", 0.0015, 0.5035, 0.5861], ["Ga", 0.1611, 0.8373, 0.5871], ["Ga", 0.0016, 0.0054, 0.5818], ["Ga", 0.1683, 0.3436, 0.5878], ["Ga", 0.3364, 0.6885, 0.5888], ["Ga", 0.3343, 0.1695, 0.5927], ["Ga", 0.494, 0.5034, 0.59], ["Ga", 0.6644, 0.8283, 0.5896], ["Ga", 0.4916, 0.0016, 0.5909], ["Ga", 0.6638, 0.3343, 0.5916], ["Ga", 0.8327, 0.666, 0.5878], ["Ga", 0.8343, 0.173, 0.5892], ["N", 0.166, 0.6729, 0.5741], ["N", 0.329, 0.005, 0.5751], ["N", 0.1692, 0.173, 0.5754], ["N", 0.3331, 0.5142, 0.575], ["N", 0.5084, 0.8438, 0.575], ["N", 0.4976, 0.3358, 0.5772], ["N", 0.6651, 0.6641, 0.5751], ["N", 0.8306, 0.0013, 0.577], ["N", 0.667, 0.1692, 0.5764], ["N", 0.8303, 0.4981, 0.5741], ["N", 0.9951, 0.8363, 0.5737], ["N", 0.9993, 0.3342, 0.5738], ["Ga", 0.1672, 0.6672, 0.5336], ["Ga", 0.3337, 0.0018, 0.5346], ["Ga", 0.1699, 0.1693, 0.5339], ["Ga", 0.3341, 0.5027, 0.5344], ["Ga", 0.501, 0.8351, 0.5343], ["Ga", 0.5002, 0.3334, 0.5356], ["Ga", 0.666, 0.6655, 0.5344], ["Ga", 0.8308, 0.0, 0.534], ["Ga", 0.6664, 0.1675, 0.5352], ["Ga", 0.8319, 0.4985, 0.534], ["Ga", 0.9994, 0.832, 0.5329], ["Ga", 0.9999, 0.3331, 0.5336], ["N", 0.0, 0.5, 0.5207], ["N", 0.1667, 0.8333, 0.5207], ["N", 0.0, 0.0, 0.5207], ["N", 0.1667, 0.3333, 0.5207], ["N", 0.3333, 0.6667, 0.5207], ["N", 0.3333, 0.1667, 0.5207], ["N", 0.5, 0.5, 0.5207], ["N", 0.6667, 0.8333, 0.5207], ["N", 0.5, 0.0, 0.5207], ["N", 0.6667, 0.3333, 0.5207], ["N", 0.8333, 0.6667, 0.5207], ["N", 0.8333, 0.1667, 0.5207], ["Ga", 0.0, 0.5, 0.4796], ["Ga", 0.1667, 0.8333, 0.4796], ["Ga", 0.0, 0.0, 0.4796], ["Ga", 0.1667, 0.3333, 0.4796], ["Ga", 0.3333, 0.6667, 0.4796], ["Ga", 0.3333, 0.1667, 0.4796], ["Ga", 0.5, 0.5, 0.4796], ["Ga", 0.6667, 0.8333, 0.4796], ["Ga", 0.5, 0.0, 0.4796], ["Ga", 0.6667, 0.3333, 0.4796], ["Ga", 0.8333, 0.6667, 0.4796], ["Ga", 0.8333, 0.1667, 0.4796], ["N", 0.1667, 0.6667, 0.4662], ["N", 0.3333, 1.0, 0.4662], ["N", 0.1667, 0.1667, 0.4662], ["N", 0.3333, 0.5, 0.4662], ["N", 0.5, 0.8333, 0.4662], ["N", 0.5, 0.3333, 0.4662], ["N", 0.6667, 0.6667, 0.4662], ["N", 0.8333, 1.0, 0.4662], ["N", 0.6667, 0.1667, 0.4662], ["N", 0.8333, 0.5, 0.4662], ["N", 0.0, 0.8333, 0.4662], ["N", 1.0, 0.3333, 0.4662], ["Ga", 0.1667, 0.6667, 0.4251], ["Ga", 0.3333, 1.0, 0.4251], ["Ga", 0.1667, 0.1667, 0.4251], ["Ga", 0.3333, 0.5, 0.4251], ["Ga", 0.5, 0.8333, 0.4251], ["Ga", 0.5, 0.3333, 0.4251], ["Ga", 0.6667, 0.6667, 0.4251], ["Ga", 0.8333, 1.0, 0.4251], ["Ga", 0.6667, 0.1667, 0.4251], ["Ga", 0.8333, 0.5, 0.4251], ["Ga", 0.0, 0.8333, 0.4251], ["Ga", 1.0, 0.3333, 0.4251], ["N", 0.0, 0.5, 0.4117], ["N", 0.1667, 0.8333, 0.4117], ["N", 0.0, 0.0, 0.4117], ["N", 0.1667, 0.3333, 0.4117], ["N", 0.3333, 0.6667, 0.4117], ["N", 0.3333, 0.1667, 0.4117], ["N", 0.5, 0.5, 0.4117], ["N", 0.6667, 0.8333, 0.4117], ["N", 0.5, 0.0, 0.4117], ["N", 0.6667, 0.3333, 0.4117], ["N", 0.8333, 0.6667, 0.4117], ["N", 0.8333, 0.1667, 0.4117], ["Ga", 0.0, 0.5, 0.3706], ["Ga", 0.1667, 0.8333, 0.3706], ["Ga", 0.0, 0.0, 0.3706], ["Ga", 0.1667, 0.3333, 0.3706], ["Ga", 0.3333, 0.6667, 0.3706], ["Ga", 0.3333, 0.1667, 0.3706], ["Ga", 0.5, 0.5, 0.3706], ["Ga", 0.6667, 0.8333, 0.3706], ["Ga", 0.5, 0.0, 0.3706], ["Ga", 0.6667, 0.3333, 0.3706], ["Ga", 0.8333, 0.6667, 0.3706], ["Ga", 0.8333, 0.1667, 0.3706], ["N", 0.1667, 0.6667, 0.3572], ["N", 0.3333, 1.0, 0.3572], ["N", 0.1667, 0.1667, 0.3572], ["N", 0.3333, 0.5, 0.3572], ["N", 0.5, 0.8333, 0.3572], ["N", 0.5, 0.3333, 0.3572], ["N", 0.6667, 0.6667, 0.3572], ["N", 0.8333, 1.0, 0.3572], ["N", 0.6667, 0.1667, 0.3572], ["N", 0.8333, 0.5, 0.3572], ["N", 0.0, 0.8333, 0.3572], ["N", 1.0, 0.3333, 0.3572], ["H", 0.3333, 1.0, 0.3358], ["H", 0.1667, 0.1667, 0.3358], ["H", 0.3333, 0.5, 0.3358], ["H", 0.5, 0.8333, 0.3358], ["H", 0.6667, 0.6667, 0.3358], ["H", 0.6667, 0.1667, 0.3358], ["H", 0.8333, 0.5, 0.3358], ["H", 0.0, 0.8333, 0.3358], ["H", 1.0, 0.3333, 0.3358], ["Ga", 0.0106, 0.5119, 0.998], ["Ga", 0.1736, 0.844, 0.0019], ["Ga", 0.0036, 0.0023, 0.0052], ["Ga", 0.1636, 0.3273, 0.9997], ["Ga", 0.3387, 0.6676, 0.9998], ["Ga", 0.329, 0.1475, 0.0017], ["Ga", 0.4971, 0.4951, 0.001], ["Ga", 0.6683, 0.8301, 0.9951], ["Ga", 0.503, 0.9998, 0.0002], ["Ga", 0.6711, 0.3308, 0.9984], ["Ga", 0.8285, 0.6583, 0.0019], ["Ga", 0.8284, 0.1662, 0.9998], ["N", 0.175, 0.6759, 0.014], ["N", 0.3405, 0.9962, 0.0173], ["N", 0.1718, 0.1642, 0.0146], ["N", 0.3279, 0.4939, 0.0138], ["N", 0.5083, 0.8344, 0.0125], ["N", 0.4975, 0.325, 0.0113], ["N", 0.6659, 0.6656, 0.0136], ["N", 0.8338, 0.9976, 0.0117], ["N", 0.6663, 0.1666, 0.0151], ["N", 0.8376, 0.4966, 0.0135], ["N", 0.9979, 0.8305, 0.0127], ["N", 0.9992, 0.3361, 0.0117], ["Ga", 0.1682, 0.6676, 0.0545], ["Ga", 0.335, 0.9997, 0.0564], ["Ga", 0.1687, 0.1679, 0.0555], ["Ga", 0.3324, 0.4994, 0.0544], ["Ga", 0.5015, 0.834, 0.0536], ["Ga", 0.5007, 0.3322, 0.0537], ["Ga", 0.6663, 0.6676, 0.0542], ["Ga", 0.8309, 0.9989, 0.0541], ["Ga", 0.6659, 0.1667, 0.0547], ["Ga", 0.834, 0.4981, 0.0542], ["Ga", 0.9998, 0.8318, 0.0551], ["Ga", 0.9994, 0.3343, 0.0535], ["N", 0.0, 0.5, 0.0679], ["N", 0.1667, 0.8333, 0.0679], ["N", 0.0, 0.0, 0.0679], ["N", 0.1667, 0.3333, 0.0679], ["N", 0.3333, 0.6667, 0.0679], ["N", 0.3333, 0.1667, 0.0679], ["N", 0.5, 0.5, 0.0679], ["N", 0.6667, 0.8333, 0.0679], ["N", 0.5, 0.0, 0.0679], ["N", 0.6667, 0.3333, 0.0679], ["N", 0.8333, 0.6667, 0.0679], ["N", 0.8333, 0.1667, 0.0679], ["Ga", 0.0, 0.5, 0.109], ["Ga", 0.1667, 0.8333, 0.109], ["Ga", 0.0, 0.0, 0.109], ["Ga", 0.1667, 0.3333, 0.109], ["Ga", 0.3333, 0.6667, 0.109], ["Ga", 0.3333, 0.1667, 0.109], ["Ga", 0.5, 0.5, 0.109], ["Ga", 0.6667, 0.8333, 0.109], ["Ga", 0.5, 0.0, 0.109], ["Ga", 0.6667, 0.3333, 0.109], ["Ga", 0.8333, 0.6667, 0.109], ["Ga", 0.8333, 0.1667, 0.109], ["N", 0.1667, 0.6667, 0.1224], ["N", 0.3333, 1.0, 0.1224], ["N", 0.1667, 0.1667, 0.1224], ["N", 0.3333, 0.5, 0.1224], ["N", 0.5, 0.8333, 0.1224], ["N", 0.5, 0.3333, 0.1224], ["N", 0.6667, 0.6667, 0.1224], ["N", 0.8333, 1.0, 0.1224], ["N", 0.6667, 0.1667, 0.1224], ["N", 0.8333, 0.5, 0.1224], ["N", 0.0, 0.8333, 0.1224], ["N", 1.0, 0.3333, 0.1224], ["Ga", 0.1667, 0.6667, 0.1634], ["Ga", 0.3333, 1.0, 0.1634], ["Ga", 0.1667, 0.1667, 0.1634], ["Ga", 0.3333, 0.5, 0.1634], ["Ga", 0.5, 0.8333, 0.1634], ["Ga", 0.5, 0.3333, 0.1634], ["Ga", 0.6667, 0.6667, 0.1634], ["Ga", 0.8333, 1.0, 0.1634], ["Ga", 0.6667, 0.1667, 0.1634], ["Ga", 0.8333, 0.5, 0.1634], ["Ga", 0.0, 0.8333, 0.1634], ["Ga", 1.0, 0.3333, 0.1634], ["N", 0.0, 0.5, 0.1769], ["N", 0.1667, 0.8333, 0.1769], ["N", 0.0, 0.0, 0.1769], ["N", 0.1667, 0.3333, 0.1769], ["N", 0.3333, 0.6667, 0.1769], ["N", 0.3333, 0.1667, 0.1769], ["N", 0.5, 0.5, 0.1769], ["N", 0.6667, 0.8333, 0.1769], ["N", 0.5, 0.0, 0.1769], ["N", 0.6667, 0.3333, 0.1769], ["N", 0.8333, 0.6667, 0.1769], ["N", 0.8333, 0.1667, 0.1769], ["Ga", 0.0, 0.5, 0.2179], ["Ga", 0.1667, 0.8333, 0.2179], ["Ga", 0.0, 0.0, 0.2179], ["Ga", 0.1667, 0.3333, 0.2179], ["Ga", 0.3333, 0.6667, 0.2179], ["Ga", 0.3333, 0.1667, 0.2179], ["Ga", 0.5, 0.5, 0.2179], ["Ga", 0.6667, 0.8333, 0.2179], ["Ga", 0.5, 0.0, 0.2179], ["Ga", 0.6667, 0.3333, 0.2179], ["Ga", 0.8333, 0.6667, 0.2179], ["Ga", 0.8333, 0.1667, 0.2179], ["N", 0.1667, 0.6667, 0.2313], ["N", 0.3333, 1.0, 0.2313], ["N", 0.1667, 0.1667, 0.2313], ["N", 0.3333, 0.5, 0.2313], ["N", 0.5, 0.8333, 0.2313], ["N", 0.5, 0.3333, 0.2313], ["N", 0.6667, 0.6667, 0.2313], ["N", 0.8333, 1.0, 0.2313], ["N", 0.6667, 0.1667, 0.2313], ["N", 0.8333, 0.5, 0.2313], ["N", 0.0, 0.8333, 0.2313], ["N", 1.0, 0.3333, 0.2313], ["H", 0.3333, 1.0, 0.2527], ["H", 0.1667, 0.1667, 0.2527], ["H", 0.3333, 0.5, 0.2527], ["H", 0.5, 0.8333, 0.2527], ["H", 0.6667, 0.6667, 0.2527], ["H", 0.6667, 0.1667, 0.2527], ["H", 0.8333, 0.5, 0.2527], ["H", 0.0, 0.8333, 0.2527], ["H", 1.0, 0.3333, 0.2527], ["N", 0.0431, 0.9007, 0.7697], ["N", 0.0011, 0.4946, 0.6258], ["O", 0.0697, 0.2706, 0.81], ["O", 0.9793, 0.8192, 0.8591], ["Si", 0.7701, 0.955, 0.8701], ["Si", 0.2463, 0.7843, 0.7964], ["Si", 0.7846, 0.8849, 0.9305], ["N", 0.8359, 0.7269, 0.8101], ["Ta", 0.6636, 0.4185, 0.7547], ["Ta", 0.2517, 0.1076, 0.682], ["Si", 0.1511, 0.9409, 0.8002], ["O", 0.4704, 0.7056, 0.6674], ["Si", 0.8849, 0.7375, 0.7747], ["Si", 0.9501, 0.7076, 0.8337], ["Si", 0.9282, 0.9493, 0.6937], ["N", 0.2144, 0.1915, 0.7737], ["O", 0.637, 0.5154, 0.909], ["Si", 0.0749, 0.4032, 0.9076], ["N", 0.4156, 0.3123, 0.8821], ["O", 0.6514, 0.7835, 0.6269], ["Si", 0.4404, 0.388, 0.8484], ["O", 0.877, 0.6632, 0.6245], ["N", 0.6611, 0.4263, 0.717], ["Si", 0.2622, 0.8402, 0.6431], ["Si", 0.4983, 0.0915, 0.7891], ["Ta", 0.2369, 0.842, 0.7047], ["O", 0.6889, 0.3122, 0.9602], ["N", 0.1085, 0.78, 0.8156], ["O", 0.4486, 0.5785, 0.9155], ["O", 0.5016, 0.7185, 0.7598], ["Ta", 0.6323, 0.7297, 0.7306], ["O", 0.5471, 0.6528, 0.8092], ["O", 0.6955, 0.0504, 0.8663], ["Si", 0.3324, 0.4407, 0.7029], ["O", 0.2191, 0.9837, 0.9709], ["O", 0.7106, 0.3956, 0.6299], ["Ta", 0.8083, 0.6089, 0.9267], ["O", 0.0091, 0.4122, 0.8776], ["O", 0.9198, 0.0392, 0.9365], ["O", 0.0169, 0.447, 0.7536], ["Ta", 0.9642, 0.3214, 0.7851], ["Si", 0.6496, 0.155, 0.95], ["O", 0.3124, 0.4801, 0.7815], ["N", 0.0703, 0.9698, 0.6767], ["Si", 0.1237, 0.0477, 0.7464], ["Si", 0.5024, 0.1148, 0.6545], ["O", 0.7378, 0.7056, 0.7585], ["Si", 0.2141, 0.6587, 0.9438], ["O", 0.2751, 0.3542, 0.7317], ["O", 0.1092, 0.2403, 0.9656], ["N", 0.6542, 0.793, 0.9545], ["N", 0.4508, 0.5006, 0.6289], ["N", 0.3204, 0.9688, 0.7915], ["Si", 0.3372, 0.69, 0.6852], ["O", 0.8665, 0.7956, 0.9216], ["N", 0.8395, 0.3491, 0.8043], ["O", 0.5606, 0.1685, 0.8189], ["O", 0.2571, 0.5304, 0.6968], ["O", 0.9428, 0.0345, 0.8669], ["Si", 0.5534, 0.6528, 0.6464], ["Si", 0.0213, 0.3607, 0.6381], ["Si", 0.7048, 0.9892, 0.7745], ["N", 0.353, 0.6625, 0.9604], ["Ta", 0.6602, 0.4465, 0.6767], ["O", 0.1993, 0.051, 0.8762], ["O", 0.6232, 0.086, 0.6652], ["O", 0.9066, 0.5432, 0.905], ["N", 0.3369, 0.9927, 0.6664], ["O", 0.1293, 0.2876, 0.9095], ["O", 0.5001, 0.4242, 0.765], ["O", 0.1716, 0.6963, 0.7686], ["N", 0.164, 0.3562, 0.6275], ["O", 0.8513, 0.5163, 0.6712], ["Si", 0.3564, 0.138, 0.8896], ["O", 0.0703, 0.691, 0.7217], ["N", 0.3069, 0.3239, 0.6775], ["Si", 0.3302, 0.363, 0.7631], ["O", 0.1814, 0.5635, 0.9156], ["O", 0.3666, 0.8205, 0.6209], ["N", 0.8809, 0.544, 0.8466], ["O", 0.4828, 0.5383, 0.8633], ["N", 0.8425, 0.0042, 0.6734], ["Si", 0.1723, 0.2042, 0.809], ["O", 0.656, 0.1409, 0.9161], ["Si", 0.8734, 0.5258, 0.6364], ["N", 0.8543, 0.1432, 0.7671], ["Si", 0.4249, 0.6447, 0.7889], ["O", 0.496, 0.565, 0.713], ["O", 0.492, 0.5121, 0.9635], ["O", 0.2505, 0.8192, 0.9352], ["Ta", 0.7091, 0.3511, 0.8316], ["N", 0.2155, 0.7241, 0.67], ["O", 0.7552, 0.1109, 0.9646], ["Si", 0.0302, 0.6017, 0.7507], ["O", 0.99, 0.3325, 0.6712], ["N", 0.379, 0.8084, 0.7129], ["O", 0.3012, 0.207, 0.63], ["O", 0.7114, 0.8268, 0.848], ["O", 0.9552, 0.3126, 0.9319], ["N", 0.1148, 0.0413, 0.8228], ["Si", 0.0588, 0.9893, 0.8575], ["N", 0.4839, 0.0371, 0.9619], ["Si", 0.8914, 0.4595, 0.8755], ["Si", 0.3265, 0.9815, 0.9464], ["O", 0.7917, 0.8011, 0.7066], ["O", 0.8136, 0.6099, 0.9644], ["O", 0.7088, 0.9383, 0.7407], ["O", 0.4691, 0.0936, 0.8768], ["Ta", 0.8173, 0.1518, 0.6716], ["O", 0.5677, 0.9955, 0.7815], ["O", 0.0717, 0.5907, 0.9626], ["O", 0.7414, 0.9044, 0.7965], ["O", 0.8272, 0.1815, 0.7125], ["O", 0.1506, 0.8557, 0.6248], ["Si", 0.3051, 0.3511, 0.6413], ["N", 0.2433, 0.0474, 0.7218], ["O", 0.5742, 0.2255, 0.7664], ["O", 0.3095, 0.3132, 0.8273], ["O", 0.6413, 0.5989, 0.6669], ["N", 0.9904, 0.0516, 0.7262], ["O", 0.717, 0.8899, 0.9009], ["Si", 0.4868, 0.6398, 0.9479], ["O", 0.3397, 0.0935, 0.9225], ["O", 0.5205, 0.2552, 0.6702], ["N", 0.8744, 0.5817, 0.7639], ["O", 0.3494, 0.7231, 0.8047], ["O", 0.5775, 0.4147, 0.8303], ["O", 0.4996, 0.12, 0.6209], ["Si", 0.8655, 0.0937, 0.7335], ["Si", 0.0219, 0.2084, 0.9371], ["Si", 0.7073, 0.7714, 0.8168], ["O", 0.8722, 0.2085, 0.6281], ["Si", 0.4869, 0.4847, 0.8955], ["Si", 0.6337, 0.1395, 0.8828], ["N", 0.7328, 0.3064, 0.8698]]}, "structure_after_r2scan": {"lattice_angstrom": [[9.567, 5.524, 0.0], [-9.567, 5.524, 0.0], [0.0, 0.0, 47.672]], "sites_fractional": [["Ga", 0.0004, 0.502, 0.5862], ["Ga", 0.1607, 0.8358, 0.587], ["Ga", 0.0012, 0.0041, 0.5826], ["Ga", 0.167, 0.342, 0.5878], ["Ga", 0.3353, 0.6866, 0.5889], ["Ga", 0.3336, 0.168, 0.5925], ["Ga", 0.493, 0.502, 0.59], ["Ga", 0.663, 0.8264, 0.5897], ["Ga", 0.4912, 0.0011, 0.5905], ["Ga", 0.6633, 0.3334, 0.5914], ["Ga", 0.8323, 0.6649, 0.5878], ["Ga", 0.8332, 0.1714, 0.5889], ["N", 0.1652, 0.6714, 0.5741], ["N", 0.3283, 0.0036, 0.575], ["N", 0.1684, 0.1719, 0.5754], ["N", 0.3322, 0.5127, 0.5751], ["N", 0.5074, 0.8427, 0.5751], ["N", 0.4972, 0.3347, 0.5772], ["N", 0.6643, 0.6627, 0.5752], ["N", 0.8299, 0.9998, 0.5771], ["N", 0.6664, 0.1686, 0.5763], ["N", 0.8298, 0.4972, 0.5741], ["N", 0.9945, 0.8352, 0.5738], ["N", 0.9984, 0.333, 0.5738], ["Ga", 0.1671, 0.667, 0.5337], ["Ga", 0.3335, 0.0016, 0.5345], ["Ga", 0.1694, 0.1689, 0.534], ["Ga", 0.3338, 0.5027, 0.5344], ["Ga", 0.501, 0.835, 0.5344], ["Ga", 0.5001, 0.3334, 0.5356], ["Ga", 0.6659, 0.6653, 0.5345], ["Ga", 0.8309, 0.9998, 0.5342], ["Ga", 0.6664, 0.1675, 0.5352], ["Ga", 0.8319, 0.4986, 0.534], ["Ga", 0.9993, 0.832, 0.5331], ["Ga", 0.9999, 0.3332, 0.5336], ["N", 0.0, 0.5, 0.5207], ["N", 0.1667, 0.8333, 0.5207], ["N", 0.0, 0.0, 0.5207], ["N", 0.1667, 0.3333, 0.5207], ["N", 0.3333, 0.6667, 0.5207], ["N", 0.3333, 0.1667, 0.5207], ["N", 0.5, 0.5, 0.5207], ["N", 0.6667, 0.8333, 0.5207], ["N", 0.5, 0.0, 0.5207], ["N", 0.6667, 0.3333, 0.5207], ["N", 0.8333, 0.6667, 0.5207], ["N", 0.8333, 0.1667, 0.5207], ["Ga", 0.0, 0.5, 0.4796], ["Ga", 0.1667, 0.8333, 0.4796], ["Ga", 0.0, 0.0, 0.4796], ["Ga", 0.1667, 0.3333, 0.4796], ["Ga", 0.3333, 0.6667, 0.4796], ["Ga", 0.3333, 0.1667, 0.4796], ["Ga", 0.5, 0.5, 0.4796], ["Ga", 0.6667, 0.8333, 0.4796], ["Ga", 0.5, 0.0, 0.4796], ["Ga", 0.6667, 0.3333, 0.4796], ["Ga", 0.8333, 0.6667, 0.4796], ["Ga", 0.8333, 0.1667, 0.4796], ["N", 0.1667, 0.6667, 0.4662], ["N", 0.3333, 1.0, 0.4662], ["N", 0.1667, 0.1667, 0.4662], ["N", 0.3333, 0.5, 0.4662], ["N", 0.5, 0.8333, 0.4662], ["N", 0.5, 0.3333, 0.4662], ["N", 0.6667, 0.6667, 0.4662], ["N", 0.8333, 1.0, 0.4662], ["N", 0.6667, 0.1667, 0.4662], ["N", 0.8333, 0.5, 0.4662], ["N", 0.0, 0.8333, 0.4662], ["N", 1.0, 0.3333, 0.4662], ["Ga", 0.1667, 0.6667, 0.4251], ["Ga", 0.3333, 1.0, 0.4251], ["Ga", 0.1667, 0.1667, 0.4251], ["Ga", 0.3333, 0.5, 0.4251], ["Ga", 0.5, 0.8333, 0.4251], ["Ga", 0.5, 0.3333, 0.4251], ["Ga", 0.6667, 0.6667, 0.4251], ["Ga", 0.8333, 1.0, 0.4251], ["Ga", 0.6667, 0.1667, 0.4251], ["Ga", 0.8333, 0.5, 0.4251], ["Ga", 0.0, 0.8333, 0.4251], ["Ga", 1.0, 0.3333, 0.4251], ["N", 0.0, 0.5, 0.4117], ["N", 0.1667, 0.8333, 0.4117], ["N", 0.0, 0.0, 0.4117], ["N", 0.1667, 0.3333, 0.4117], ["N", 0.3333, 0.6667, 0.4117], ["N", 0.3333, 0.1667, 0.4117], ["N", 0.5, 0.5, 0.4117], ["N", 0.6667, 0.8333, 0.4117], ["N", 0.5, 0.0, 0.4117], ["N", 0.6667, 0.3333, 0.4117], ["N", 0.8333, 0.6667, 0.4117], ["N", 0.8333, 0.1667, 0.4117], ["Ga", 0.0, 0.5, 0.3706], ["Ga", 0.1667, 0.8333, 0.3706], ["Ga", 0.0, 0.0, 0.3706], ["Ga", 0.1667, 0.3333, 0.3706], ["Ga", 0.3333, 0.6667, 0.3706], ["Ga", 0.3333, 0.1667, 0.3706], ["Ga", 0.5, 0.5, 0.3706], ["Ga", 0.6667, 0.8333, 0.3706], ["Ga", 0.5, 0.0, 0.3706], ["Ga", 0.6667, 0.3333, 0.3706], ["Ga", 0.8333, 0.6667, 0.3706], ["Ga", 0.8333, 0.1667, 0.3706], ["N", 0.1667, 0.6667, 0.3572], ["N", 0.3333, 1.0, 0.3572], ["N", 0.1667, 0.1667, 0.3572], ["N", 0.3333, 0.5, 0.3572], ["N", 0.5, 0.8333, 0.3572], ["N", 0.5, 0.3333, 0.3572], ["N", 0.6667, 0.6667, 0.3572], ["N", 0.8333, 1.0, 0.3572], ["N", 0.6667, 0.1667, 0.3572], ["N", 0.8333, 0.5, 0.3572], ["N", 0.0, 0.8333, 0.3572], ["N", 1.0, 0.3333, 0.3572], ["H", 0.3333, 1.0, 0.3358], ["H", 0.1667, 0.1667, 0.3358], ["H", 0.3333, 0.5, 0.3358], ["H", 0.5, 0.8333, 0.3358], ["H", 0.6667, 0.6667, 0.3358], ["H", 0.6667, 0.1667, 0.3358], ["H", 0.8333, 0.5, 0.3358], ["H", 0.0, 0.8333, 0.3358], ["H", 1.0, 0.3333, 0.3358], ["Ga", 0.0104, 0.5115, 0.998], ["Ga", 0.1732, 0.8442, 0.0017], ["Ga", 0.0041, 0.0033, 0.0041], ["Ga", 0.1622, 0.326, 0.9997], ["Ga", 0.3383, 0.6668, 0.9995], ["Ga", 0.3295, 0.1485, 0.0016], ["Ga", 0.497, 0.495, 0.0007], ["Ga", 0.6676, 0.8292, 0.9949], ["Ga", 0.5019, 0.9993, 0.0], ["Ga", 0.6711, 0.3304, 0.9981], ["Ga", 0.8283, 0.6577, 0.0015], ["Ga", 0.8279, 0.165, 0.9997], ["N", 0.1751, 0.676, 0.0137], ["N", 0.34, 0.9964, 0.0172], ["N", 0.1721, 0.1642, 0.0146], ["N", 0.3275, 0.4932, 0.0136], ["N", 0.5079, 0.8337, 0.0124], ["N", 0.4984, 0.3256, 0.0112], ["N", 0.6658, 0.6651, 0.0134], ["N", 0.8336, 0.9969, 0.0117], ["N", 0.6657, 0.1661, 0.0149], ["N", 0.8374, 0.496, 0.0134], ["N", 0.9975, 0.8307, 0.0125], ["N", 0.9987, 0.3356, 0.0117], ["Ga", 0.1683, 0.6678, 0.0543], ["Ga", 0.335, 0.9997, 0.0564], ["Ga", 0.1685, 0.1678, 0.0555], ["Ga", 0.3322, 0.4993, 0.0543], ["Ga", 0.5015, 0.8339, 0.0534], ["Ga", 0.5006, 0.3323, 0.0536], ["Ga", 0.6663, 0.6676, 0.054], ["Ga", 0.831, 0.9988, 0.0539], ["Ga", 0.6657, 0.1667, 0.0546], ["Ga", 0.8339, 0.498, 0.0541], ["Ga", 0.9995, 0.8319, 0.0548], ["Ga", 0.9993, 0.3342, 0.0534], ["N", 0.0, 0.5, 0.0679], ["N", 0.1667, 0.8333, 0.0679], ["N", 0.0, 0.0, 0.0679], ["N", 0.1667, 0.3333, 0.0679], ["N", 0.3333, 0.6667, 0.0679], ["N", 0.3333, 0.1667, 0.0679], ["N", 0.5, 0.5, 0.0679], ["N", 0.6667, 0.8333, 0.0679], ["N", 0.5, 0.0, 0.0679], ["N", 0.6667, 0.3333, 0.0679], ["N", 0.8333, 0.6667, 0.0679], ["N", 0.8333, 0.1667, 0.0679], ["Ga", 0.0, 0.5, 0.109], ["Ga", 0.1667, 0.8333, 0.109], ["Ga", 0.0, 0.0, 0.109], ["Ga", 0.1667, 0.3333, 0.109], ["Ga", 0.3333, 0.6667, 0.109], ["Ga", 0.3333, 0.1667, 0.109], ["Ga", 0.5, 0.5, 0.109], ["Ga", 0.6667, 0.8333, 0.109], ["Ga", 0.5, 0.0, 0.109], ["Ga", 0.6667, 0.3333, 0.109], ["Ga", 0.8333, 0.6667, 0.109], ["Ga", 0.8333, 0.1667, 0.109], ["N", 0.1667, 0.6667, 0.1224], ["N", 0.3333, 1.0, 0.1224], ["N", 0.1667, 0.1667, 0.1224], ["N", 0.3333, 0.5, 0.1224], ["N", 0.5, 0.8333, 0.1224], ["N", 0.5, 0.3333, 0.1224], ["N", 0.6667, 0.6667, 0.1224], ["N", 0.8333, 1.0, 0.1224], ["N", 0.6667, 0.1667, 0.1224], ["N", 0.8333, 0.5, 0.1224], ["N", 0.0, 0.8333, 0.1224], ["N", 1.0, 0.3333, 0.1224], ["Ga", 0.1667, 0.6667, 0.1634], ["Ga", 0.3333, 1.0, 0.1634], ["Ga", 0.1667, 0.1667, 0.1634], ["Ga", 0.3333, 0.5, 0.1634], ["Ga", 0.5, 0.8333, 0.1634], ["Ga", 0.5, 0.3333, 0.1634], ["Ga", 0.6667, 0.6667, 0.1634], ["Ga", 0.8333, 1.0, 0.1634], ["Ga", 0.6667, 0.1667, 0.1634], ["Ga", 0.8333, 0.5, 0.1634], ["Ga", 0.0, 0.8333, 0.1634], ["Ga", 1.0, 0.3333, 0.1634], ["N", 0.0, 0.5, 0.1769], ["N", 0.1667, 0.8333, 0.1769], ["N", 0.0, 0.0, 0.1769], ["N", 0.1667, 0.3333, 0.1769], ["N", 0.3333, 0.6667, 0.1769], ["N", 0.3333, 0.1667, 0.1769], ["N", 0.5, 0.5, 0.1769], ["N", 0.6667, 0.8333, 0.1769], ["N", 0.5, 0.0, 0.1769], ["N", 0.6667, 0.3333, 0.1769], ["N", 0.8333, 0.6667, 0.1769], ["N", 0.8333, 0.1667, 0.1769], ["Ga", 0.0, 0.5, 0.2179], ["Ga", 0.1667, 0.8333, 0.2179], ["Ga", 0.0, 0.0, 0.2179], ["Ga", 0.1667, 0.3333, 0.2179], ["Ga", 0.3333, 0.6667, 0.2179], ["Ga", 0.3333, 0.1667, 0.2179], ["Ga", 0.5, 0.5, 0.2179], ["Ga", 0.6667, 0.8333, 0.2179], ["Ga", 0.5, 0.0, 0.2179], ["Ga", 0.6667, 0.3333, 0.2179], ["Ga", 0.8333, 0.6667, 0.2179], ["Ga", 0.8333, 0.1667, 0.2179], ["N", 0.1667, 0.6667, 0.2313], ["N", 0.3333, 1.0, 0.2313], ["N", 0.1667, 0.1667, 0.2313], ["N", 0.3333, 0.5, 0.2313], ["N", 0.5, 0.8333, 0.2313], ["N", 0.5, 0.3333, 0.2313], ["N", 0.6667, 0.6667, 0.2313], ["N", 0.8333, 1.0, 0.2313], ["N", 0.6667, 0.1667, 0.2313], ["N", 0.8333, 0.5, 0.2313], ["N", 0.0, 0.8333, 0.2313], ["N", 1.0, 0.3333, 0.2313], ["H", 0.3333, 1.0, 0.2527], ["H", 0.1667, 0.1667, 0.2527], ["H", 0.3333, 0.5, 0.2527], ["H", 0.5, 0.8333, 0.2527], ["H", 0.6667, 0.6667, 0.2527], ["H", 0.6667, 0.1667, 0.2527], ["H", 0.8333, 0.5, 0.2527], ["H", 0.0, 0.8333, 0.2527], ["H", 1.0, 0.3333, 0.2527], ["N", 0.0377, 0.8941, 0.7692], ["N", 0.9976, 0.491, 0.6259], ["O", 0.0639, 0.2627, 0.8098], ["O", 0.9764, 0.8128, 0.8585], ["Si", 0.7669, 0.9488, 0.8695], ["Si", 0.2417, 0.7772, 0.7959], ["Si", 0.7817, 0.8799, 0.9297], ["N", 0.8309, 0.7196, 0.8094], ["Ta", 0.6601, 0.413, 0.7549], ["Ta", 0.2478, 0.102, 0.6814], ["Si", 0.1464, 0.9341, 0.7995], ["O", 0.4687, 0.7015, 0.668], ["Si", 0.8808, 0.7301, 0.7742], ["Si", 0.946, 0.701, 0.833], ["Si", 0.9238, 0.9458, 0.693], ["N", 0.2098, 0.1849, 0.7733], ["O", 0.6346, 0.5127, 0.9087], ["Si", 0.0731, 0.4008, 0.9073], ["N", 0.413, 0.3074, 0.8818], ["O", 0.6475, 0.7789, 0.6269], ["Si", 0.4371, 0.3824, 0.848], ["O", 0.8723, 0.6589, 0.6246], ["N", 0.6597, 0.4215, 0.717], ["Si", 0.2589, 0.8347, 0.643], ["Si", 0.4931, 0.0853, 0.7883], ["Ta", 0.2341, 0.8375, 0.7048], ["O", 0.6847, 0.3097, 0.9597], ["N", 0.1041, 0.7733, 0.8148], ["O", 0.4453, 0.5741, 0.9151], ["O", 0.4985, 0.7151, 0.7595], ["Ta", 0.6291, 0.7252, 0.7303], ["O", 0.5426, 0.6458, 0.8087], ["O", 0.6931, 0.0452, 0.8662], ["Si", 0.3285, 0.4357, 0.7029], ["O", 0.2183, 0.9825, 0.9706], ["O", 0.7078, 0.3914, 0.63], ["Ta", 0.8061, 0.6035, 0.9263], ["O", 0.0082, 0.4083, 0.8772], ["O", 0.9159, 0.0357, 0.935], ["O", 0.0114, 0.4386, 0.7529], ["Ta", 0.9615, 0.3162, 0.7845], ["Si", 0.6479, 0.1527, 0.9496], ["O", 0.3078, 0.4742, 0.7808], ["N", 0.0663, 0.9689, 0.6756], ["Si", 0.1191, 0.0401, 0.7458], ["Si", 0.4988, 0.1105, 0.6544], ["O", 0.7309, 0.6936, 0.7577], ["Si", 0.2118, 0.6555, 0.9435], ["O", 0.2689, 0.3468, 0.7313], ["O", 0.0978, 0.2311, 0.9661], ["N", 0.6522, 0.791, 0.954], ["N", 0.4481, 0.4973, 0.6289], ["N", 0.3156, 0.9612, 0.7908], ["Si", 0.3347, 0.6863, 0.6854], ["O", 0.8633, 0.79, 0.9211], ["N", 0.8311, 0.34, 0.8029], ["O", 0.5548, 0.1637, 0.8182], ["O", 0.2538, 0.5255, 0.6965], ["O", 0.9396, 0.0277, 0.8666], ["Si", 0.5511, 0.6488, 0.6466], ["Si", 0.0179, 0.357, 0.6382], ["Si", 0.7011, 0.9837, 0.7739], ["N", 0.3506, 0.659, 0.96], ["Ta", 0.6578, 0.4418, 0.6767], ["O", 0.1975, 0.0456, 0.8755], ["O", 0.6185, 0.0803, 0.6652], ["O", 0.9038, 0.5386, 0.9042], ["N", 0.3324, 0.9879, 0.6658], ["O", 0.1288, 0.2863, 0.9099], ["O", 0.495, 0.4169, 0.7642], ["O", 0.1674, 0.6871, 0.7683], ["N", 0.1603, 0.3518, 0.6275], ["O", 0.8489, 0.5132, 0.6713], ["Si", 0.354, 0.1328, 0.8891], ["O", 0.0672, 0.6844, 0.7212], ["N", 0.3036, 0.3193, 0.6772], ["Si", 0.3256, 0.3561, 0.7627], ["O", 0.1791, 0.5614, 0.9153], ["O", 0.3633, 0.8151, 0.6209], ["N", 0.8782, 0.537, 0.8457], ["O", 0.4799, 0.5329, 0.863], ["N", 0.8382, 0.001, 0.6729], ["Si", 0.1676, 0.1975, 0.8086], ["O", 0.6546, 0.1379, 0.9158], ["Si", 0.8703, 0.5226, 0.6367], ["N", 0.8509, 0.1375, 0.7668], ["Si", 0.4208, 0.6387, 0.7884], ["O", 0.4917, 0.5586, 0.7132], ["O", 0.4894, 0.5094, 0.9633], ["O", 0.2478, 0.8159, 0.9353], ["Ta", 0.704, 0.3432, 0.8311], ["N", 0.2143, 0.7203, 0.6699], ["O", 0.7562, 0.1126, 0.9644], ["Si", 0.026, 0.5944, 0.7502], ["O", 0.9868, 0.3279, 0.6713], ["N", 0.3752, 0.8034, 0.7132], ["O", 0.2995, 0.2044, 0.6297], ["O", 0.7076, 0.8225, 0.8471], ["O", 0.952, 0.3103, 0.9313], ["N", 0.1097, 0.0342, 0.8223], ["Si", 0.0558, 0.9827, 0.8569], ["N", 0.4824, 0.0342, 0.9616], ["Si", 0.8895, 0.4546, 0.8747], ["Si", 0.3245, 0.9786, 0.9461], ["O", 0.7876, 0.7974, 0.7061], ["O", 0.8107, 0.6076, 0.9642], ["O", 0.705, 0.9338, 0.7401], ["O", 0.4674, 0.0892, 0.8766], ["Ta", 0.8133, 0.1486, 0.6716], ["O", 0.5648, 0.9905, 0.7814], ["O", 0.0692, 0.5855, 0.9623], ["O", 0.7379, 0.8966, 0.7953], ["O", 0.8231, 0.1774, 0.7122], ["O", 0.1479, 0.8507, 0.6245], ["Si", 0.3023, 0.3477, 0.6412], ["N", 0.2367, 0.0361, 0.7212], ["O", 0.5649, 0.2174, 0.7654], ["O", 0.306, 0.3069, 0.8269], ["O", 0.6384, 0.5945, 0.6671], ["N", 0.9866, 0.0462, 0.7256], ["O", 0.7121, 0.8808, 0.9001], ["Si", 0.4846, 0.6369, 0.9475], ["O", 0.337, 0.0887, 0.922], ["O", 0.5166, 0.25, 0.6705], ["N", 0.8723, 0.5768, 0.7633], ["O", 0.3445, 0.7156, 0.8043], ["O", 0.5742, 0.4096, 0.8298], ["O", 0.4965, 0.1162, 0.6208], ["Si", 0.8626, 0.0899, 0.7331], ["Si", 0.0172, 0.2049, 0.9368], ["Si", 0.7033, 0.7647, 0.8159], ["O", 0.8686, 0.2058, 0.628], ["Si", 0.4838, 0.4798, 0.8951], ["Si", 0.6322, 0.1354, 0.8825], ["N", 0.7315, 0.3012, 0.8692]]}, "definitions": "The barrier for holes is the channel's valence edge less the insulator's, and that for electrons is the insulator's conduction edge less the channel's. By our own rule, the glass's valence edge passes over one filled level for every 20 anions, which in oxides usually puts it 0.2 to 0.7 eV under the highest, and with nitrogen can put it further. Its conduction edge passes over up to as many empty levels that are spread over fewer than ten atoms.", "run_times": ["r²SCAN and HSE06 on the channel's crystal (4 atoms): 11 s on 16 vCPUs (Intel Xeon).", "melt, quench and vibrations of the glass with PET-MAD, 6 runs (113 atoms): 2,374 to 2,473 s each on 4 vCPUs (AMD EPYC).", "r²SCAN relaxation of the glass in the DFT code, 6 runs (113 atoms): 120 to 765 s each on 16 vCPUs (AMD EPYC, Intel Xeon).", "levels of the glass in the DFT code, once with HSE06 and twice with dielectric-dependent PBE0, 6 runs (113 atoms): 198 to 462 s each on 16 vCPUs (AMD EPYC, Intel Xeon).", "melt and quench of the insulator on the channel with PET-MAD, 10 runs (303 atoms): 1,534 to 1,923 s each on 16 vCPUs (AMD EPYC, Intel Xeon).", "r²SCAN relaxation of the stack in the DFT code, 10 runs (393 atoms): 356 to 1,031 s each on 16 vCPUs (AMD EPYC, Intel Xeon)."]}